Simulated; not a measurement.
{"formula": "MgPu2Cl6", "space_group": "C2/m", "property": "electric field gradients and quadrupole couplings", "method": {"name": "r²SCAN+rVV10", "program": "dft", "known_error": "In our tests on 74 crystals, none a known magnet or with a U, 83 quadrupole couplings lay typically 10% from the measured ones, but small ones can be far off, and in four salts with nearly degenerate d orbitals Fe's Mössbauer splittings were mostly 1.6 to 3 times too large."}, "notes": ["The gradients are for atoms at rest. Vzz is the tensor's principal value of largest size. A coupling is the size of eQVzz/h, for the isotope's tabulated quadrupole moment Q (Stone, IAEA, INDC(NDS)-0833, 2021). A site's number counts its element's sites in the structure's order.", "Spin–orbit coupling is left out, which can move the gradients at and beside Pu. In our tests it moved some heavy elements' by next to nothing, and Bi's in Bi₂Se₃ by over half.", "The gradients are those of the magnetic state, whose order, uneven filling of the orbitals or slight distortion can give a site a gradient or an asymmetry that the structure's symmetry forbids. Where it makes a site's atoms differ, the largest is given. An NQR line leaves out the hyperfine field of that order, which would split it.", "The remaining notes are on the crystal's structure and ground state.", "A partly filled 5f shell has several states in r²SCAN, and a calculation can end in one that is up to 0.1 eV per atom above the lowest, with another gap and another ranking of the magnetic orders. In our tests, r²SCAN put plutonium's dihalides, Pu₂Cl₅ and Pu₂Br₅ 50 to 150 meV per atom below mixtures of the metal and the trihalide. That is doubtful, since a study of the phase diagram of Pu and PuCl₃ found no lower chloride (Los Alamos report LADC-5728).", "r²SCAN puts the filled 5f levels of plutonium too high and the empty ones too low, so the real gap may be much wider than r²SCAN's, as it was by 1.5 to 2 eV in our tests of three dioxides.", "With spin–orbit coupling a gap in r²SCAN+rVV10 is usually too narrow, so it needn't be nearer the real one than the gap without.", "r²SCAN+rVV10 can choose the wrong magnetic order, or give one to a crystal that really has none."], "caution": "Some of these results are doubtful; see the notes after them.", "structure": {"cell": {"a": 14.513, "b": 3.726, "c": 8.959, "beta": 103.32}, "sites": [["Mg", "2a", 0, 0, 0], ["Pu", "4i", 0.3336, 0, 0.638], ["Cl", "4i", 0.0148, 0, 0.2882], ["Cl", "4i", 0.3041, 0, 0.3196], ["Cl", "4i", 0.3798, 0, 0.9682]], "relaxed_in": "r²SCAN+rVV10", "starting_structure": "a calculated one from the Alexandria database"}, "values": {"sites": {"Mg": {"Vzz_1e21_V_per_m2": -0.37, "asymmetry": 0.44, "isotope": "25Mg", "quadrupole_coupling_size_MHz": 1.78, "highest_NQR_line_MHz": 0.515}, "Pu": {"Vzz_1e21_V_per_m2": null}, "Cl1": {"Vzz_1e21_V_per_m2": 3.19, "asymmetry": 0.19, "Vzz_axis": "towards a neighbouring Mg", "isotope": "35Cl", "quadrupole_coupling_size_MHz": 6.3, "highest_NQR_line_MHz": 3.17}, "Cl2": {"Vzz_1e21_V_per_m2": 0.189, "asymmetry": 0.91, "Vzz_axis": "at 56° to its shortest bond (to Pu)", "isotope": "35Cl", "quadrupole_coupling_size_MHz": 0.374, "highest_NQR_line_MHz": 0.211}, "Cl3": {"Vzz_1e21_V_per_m2": -3.36, "asymmetry": 0.83, "Vzz_axis": "at 68° to its shortest bond (to Mg)", "isotope": "35Cl", "quadrupole_coupling_size_MHz": 6.64, "highest_NQR_line_MHz": 3.68}}}, "ground_state": {"method": "r²SCAN+rVV10", "program": "dft", "energy_above_hull_meV_per_atom": 118, "magnetic_order": "ferromagnetic", "kind_of_order_is_decided_in_this_method": false}, "notes_on_the_results": {"notes": ["In 10²¹ V/m², Vzz comes out as +19.5 (asymmetry 0.73) at Pu. That isn't given as a value, since the f shell may be partly filled, and this calculation can't be relied on for which of its orbitals are filled.", "By Löwdin's projections, Cl1's p orbital along the axis of Vzz holds 1.82 electrons, and the two across it 1.82 each on average; Cl2's p orbital along the axis of Vzz holds 1.76 electrons, and the two across it 1.76 each on average; Cl3's p orbital along the axis of Vzz holds 1.88 electrons, and the two across it 1.86 each on average. These counts move charge from anions to cations, so they compare only between sites with like neighbours, and to about 0.03 electron. In our tests an imbalance of under 0.2 electron followed the gradient poorly.", "Where the asymmetry is near 1, Vzz's sign and axis say little.", "The remaining notes are on the crystal's structure and ground state.", "The ground state's moments on plutonium are the spins alone, without the orbital moments that spin–orbit coupling brings. The real moments on plutonium, and their order, may be quite different, or they may vanish.", "The magnetic order is undecided, since the lowest states are too close to rank with confidence."]}, "run_times": {"this_property": ["r²SCAN+rVV10 single point with electric field gradients (9 atoms, 192 k-points, spin-polarised): 38 s on 16 vCPUs (Intel Xeon).", "r²SCAN+rVV10 single point (9 atoms, 192 k-points, spin-polarised): 50 s on 16 vCPUs (Intel Xeon).", "Together these used 23 vCPU-minutes."]}}